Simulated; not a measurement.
{"formula": "Sc3PdGa5", "space_group": "P-62m", "property": "optical response and colour of a metal", "method": {"name": "r²SCAN", "program": "dft", "known_error": "In our tests on 21 metals, its reflectance near 633 nm missed the measured one by 4 percentage points in the median, but by 19 to 28 in copper, TiN and AuAl₂, and in an earlier test by 38 in VN."}, "notes": ["The spectrum is that of independent particles, without local fields or spin–orbit coupling. The free electrons' damping isn't calculated, but taken as 0.1 eV. The transitions between bands are smeared by 0.1 eV, and their lifetimes, which would smooth peaks and dips, are left out.", "A reflectance is a flat surface's at normal incidence, and the colour is that of its mirror reflection in daylight. They and ε are means over polarisations. The film is free-standing and has that mean ε, and the sunlight is AM1.5G. The sphere is far smaller than the wavelength, and a value for a range is a mean over photon energy.", "The lowest plasmon is taken as the first energy at which ε₁ rises through zero with an ε₂ under 2, or under 5 if that zero is sharp. The strongest peak of energy loss can lie far higher. Over 8 eV ε₁ often grazes zero, so the plasmon can be many eV wide, and another zero could have counted. Its energy hasn't been tested against measurement."], "values": {"unscreened_plasma_energy_of_free_electrons_eV": 2.6, "least_unscreened_plasma_energy_over_polarisations_eV": 2.35, "polarisation_of_plasmon_and_onset": "along c", "lowest_plasmon_eV": 14.69, "interband_onset_eV": null, "reflectance_percent": {"450 nm": 54, "550 nm": 55, "633 nm": 56, "650 nm": 56}, "permittivity_at_633_nm": {"ε1": 9.1, "ε2": 30}, "interband_ε2": {"0.5 eV": 23, "0.75 eV": 36, "1 eV": 26, "1.25 eV": 23, "1.5 eV": 22, "2 eV": 29, "3 eV": 17, "5 eV": 10}, "colour_CIELAB": {"L*": 79, "a*": 2, "b*": 2, "C*": 2}, "sunlight_absorbed_by_an_opaque_piece_percent": 46, "daylight_through_a_10_nm_film_percent": 18, "width_of_hyperbolic_range_eV": 0.0, "absorption_of_a_small_sphere_in_water_um2_per_um3": {"400 to 700 nm": 11, "700 to 1350 nm": 4.1}, "mean_interband_ε2_from_800_to_2500_nm": 27}, "structure": {"cell": {"a": 6.622, "c": 4.113}, "sites": [["Sc", "3f", 0.4237, 0, 0], ["Pd", "1a", 0, 0, 0], ["Ga", "2d", "1/3", "2/3", 0.5], ["Ga", "3g", 0.7544, 0, 0.5]], "relaxed_in": "r²SCAN", "starting_structure": "a guess, made by putting other elements into another crystal's structure, and relaxing or resizing it with learned potentials"}, "ground_state": {"method": "r²SCAN", "program": "dft", "energy_above_hull_meV_per_atom": 0, "magnetic_order": "none"}, "notes_on_the_results": {"notes": ["The free electrons' plasma energy is 2.60 eV (2.4 across c and 3.0 along c). The plasmon is given for light polarised along c, where the crystal conducts best. That polarisation's ε₁ first rises through zero at 0.48 eV, but with an ε₂ of 24 that is too damped to count as a plasmon. The lowest zero that is sharp, or has little loss, is the plasmon at 14.69 eV.", "Up to 8 eV, the mean ε₂ of the transitions between bands has local peaks of 37 at 0.8 eV and 30 at 2.0 eV. For light polarised along c, the ε₂ of the transitions between bands is already over 1 at 0.3 eV, the lowest energy that is looked at, so no onset is given. A clear window, in which it stays under 1 just above the plasmon, is looked for only where the plasmon lies under 5 eV.", "At 633 nm, depending on the polarisation, it reflects 58% across c and 53% along c, a contrast of 5 points.", "The absorption of a small sphere of it in water has no strong, clear peak between 0.5 and 5 eV, but rises to 54 μm² per μm³ by 5 eV. The sphere's plasmon needs ε₁ near −3.5 and a small ε₂.", "From 2.67 eV to 4.20 eV, ε₁ is negative for one polarisation and positive for another, and that is the widest of several such stretches. But to count as hyperbolic it has to be larger in size than ε₂ in both, and no such range is 0.05 eV wide. Within that stretch it comes nearest at 3.68 eV, where ε is −4.5 + 14i across c and 2.5 + 13i along c."]}, "run_times": {"this_property": ["r²SCAN single point with independent-particle optics (9 atoms, 539 k-points, 127 bands, k·p interpolation between the k-points): 89 s on 4 vCPUs (AMD EPYC)."]}}